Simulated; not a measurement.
{"title": "Selective deposition: binding and first reactions of Hf(OiPr)₄ [tetraisopropoxohafnium] on bare cubic TaN(100), distorted", "notation": "A star marks what is bound to the surface. OiPr is isopropoxo.", "series": [{"series": "Selective deposition: Hf(OiPr)₄ [tetraisopropoxohafnium] on each surface", "what_changes": "the surface"}, {"series": "Selective deposition: each precursor on bare cubic TaN(100), distorted", "what_changes": "the precursor"}], "method": {"slab": "The slab was cut from the bulk crystal, with 3 atomic layers. The lowest is held at the bulk's places. The best arrangements from annealing with the learned potential PET-MAD-S were at most 0.01 eV lower in DFT. For this record DFT relaxed all but the 32 held atoms of the slab's 96 (Ta₄₈N₄₈), in a periodic cell of 12.41 by 12.41 Å at 90° (1.54 nm²) that is 27.5 Å high.", "dft": "Plane-wave PAW DFT, with a cutoff of 540 eV (around which the plane waves fade out), a 3×3 mesh of k-points centred on Γ, Gaussian smearing of 0.2 eV and a dipole correction. Each gas is one molecule in a box, at the same cutoff. Structures were converged on r²SCAN+rVV10's own forces, to 0.03 eV/Å unless a doubt says otherwise, by our optimiser, in which a learned potential only chooses the next point. Each energy is then a single point with a search for lower electronic states, magnetic ones included. The values in optB88-vdW, rev-vdW-DF2 and RPBE are such single points on r²SCAN+rVV10's structures, and not those methods' own minima or saddles. RPBE has no dispersion term, so can put a state that dispersion binds, as it does a large adsorbed molecule, far too high.", "search_for_poses": "Poses of the whole molecule were proposed by the learned potential PET-MAD-S 1.6.0 and another learned potential, from 240 starts and by brief heating. DFT relaxed 6 of the lowest. The bound state is the lowest that stayed whole, of those and of the reactions' own starts, and a lower one may exist.", "search_for_reactions": "The sorts of reaction were chosen by rule, from the molecule's groups and the face's sites. Each was searched with the potential PET-MAD (PET-MAD-S 1.6, learned from r²SCAN without spin), with D3(BJ) added, from many docked starts at a few sites of each kind and from the lowest poses, by climbing from half-made bonds and by driving them. It would flatten this face, so its forces on the face's atoms were shifted to vanish at DFT's structure. DFT followed the likeliest paths of the likeliest sorts, going by their tops and by how firmly their products are held. A product is its own path's, and a lower one may lie at another site. A saddle has a negative curvature in DFT, and was followed down on both sides. No barrier was searched for between the gas, the bound state and a path's own start. A lower path, or another reaction altogether, may exist.", "warnings": "The optimiser's points go through the program's interface for dynamics, which can warn of a trajectory's energy whenever the search jumps to an unrelated structure. A real change of electronic state at a given structure shows against its single point, and is then listed as a doubt.", "states": "All of these are r²SCAN+rVV10's, unless a key names another method. An atom's number is its place in the cell, and a bonded neighbour is any atom within about 1.3 times the sum of the covalent radii, which at a saddle can be a mere contact. Energies count from the surface before the step, with any arriving gas far away. An imaginary wavenumber is from DFT's curvature along a direction that the optimiser's model gave, so its size is a lower limit. Atoms' moments are Hirshfeld's. Where a molecule has no bound empty level, its LUMO is a state of its box. A d band's centre is taken from 10 eV below the Fermi level to 5 eV above. The dipole is the whole cell's, and is positive where its positive end is on top. Lists of vibrations hold the other atoms still, and so can give a smaller imaginary one. Positions are those of the molecule and the atoms that hold it, with the vacuum along +z."}, "known_errors": ["This method's transition states missed our check against measurements: r²SCAN+rVV10 put 18 of 19, mostly of small molecules on silicon and metals, lower against the gas than experiments do, and was off by 0.38 eV on average (76% of their mean size, or 3.7 decades in a rate at 250 °C), and rev-vdW-DF2 by 0.30 eV (59%). A second check judged r²SCAN+rVV10's mean errors by pass marks that we fixed beforehand. Its measurements are mostly of small molecules, and its desorptions mostly of weakly bound ones, near 200 K. The 55 free-energy barriers to desorption from metals were 22% off, mostly too high, which passes, but is no better than guessing one value for all (rev-vdW-DF2 was 30% off, mostly too low, and misses). Without Au and Ag r²SCAN+rVV10's error is 32%, which would miss. The 31 on bare oxides and graphite were 18% off, which passes (rev-vdW-DF2 was 29% off, and misses). The 20 prefactors of desorption were 1.5 decades off, mostly too high, which only just passes, but is no better than guessing one value for all. The 16 free-energy barriers to a first reaction on metals were 26% off, mostly too low, which misses (rev-vdW-DF2 was 26% off, mostly too low, and misses). The 14 free-energy barriers to a layer's decomposition on metals were 51% off, mostly too high, which misses, and is no better than guessing one value for all (rev-vdW-DF2 was 50% off, and misses). The worst was four times too high, in a perfect layer that left its fragments no free site, and 3 more layers gave no value. The 10 chances that a precursor reacts at a collision were 4.2 decades off, too high in 8, which misses, and is no better than guessing one value for all (rev-vdW-DF2 was 4.0 decades off, too high in 8, and misses). About half of those references are our estimates from the dose that saturates a face, whereas the calculation is for its best site. The 12 chances that H₂ or CH₄ reacts at a collision with a metal were 1.6 decades off, too high in 12, which passes (rev-vdW-DF2 was 1.0 decades off, too high in 10, and passes). The 43 full layers' densities were 27% off, which misses. On metals the outcome was right for 42 of 43 molecules that react on heating, and 18 of 27 that leave whole, which misses. Another 5 of its slowest cases hadn't ended. No rate was checked for a precursor of Mo, Ru or Hf, on a native oxide, or for any precursor on a layer.", "In r²SCAN+rVV10, 39 bound states moved by 0.02 eV on average (1% of the binding), and by 0.2 eV at most. The tops of 34 fastest reactions moved by 0.11 eV (11% of the barrier): four were lower by 0.1 to 0.5 eV, and three were higher, the worst by 0.8 and 1.2 eV. Once a slower reaction's top fell by 0.5 eV, which made it the fastest. Both searches share their potentials and their rules for sites, so they can miss the same path.", "Outside the rates, energies are electronic ones, extrapolated to no smearing, with no zero-point, thermal or entropy terms and no spin–orbit coupling. They hold for this slab and coverage, and the slab's size wasn't varied for this case.", "The face is one ideal slab, without steps, defects or impurities other than any that its description names, and it carries one such molecule in each cell.", "These are calculated steps on ideal slabs, and no forecast of whether or where a film grows, even where the methods agree. A rule that we built on such steps called 22 of 50 published cases of selective deposition rightly (44%), where always saying “no selectivity” gets 25.", "The TaN(100) slab isn't in its lowest form. The values here count from the slab as it was prepared, unless they say otherwise. We didn't test whether a state has taken a lower form.", "Our TaN(100) has only three planes, which may be too few. "], "doubts": ["Real cubic TaN has vacancies. This perfect, thin slab distorts, which lifts one top N in four and lowers the energy by about 0.17 eV for each top Ta. That pattern is this cell's, not a measured one, and an adsorbate can change it.", "Some of these results are doubtful; see the notes after them."], "binding": {"value": {"quantity": "adsorption energy, which is negative where it binds. With its sign turned it's the barrier to desorption, if none lies in the way of adsorption", "eV": {"r²SCAN+rVV10": -4.91, "optB88-vdW": -4.5, "rev-vdW-DF2": -4.08, "RPBE": -0.57}, "agreement": "The slab's 3 methods with dispersion agree on the sign, and span 0.83 eV, or 17% of r²SCAN+rVV10's value. RPBE, without dispersion, has the same sign as r²SCAN+rVV10."}, "relaxed_poses_above_the_lowest_in_r²SCAN+rVV10_eV": "0.00, 0.02, 0.04, 0.22, 0.25, 0.25. These are the relaxations' own energies, before any search for a lower magnetic state.", "held_by": "1 bond between its Hf and the face's N and 3 bonds between its O and the face's Ta", "shortest_distances_Å": {"its Hf to the face's N": 2.18, "its O to the face's Ta": 2.11}, "its_most_stretched_bond": "Hf–O, by 16%", "states": {"the surface alone": {"bonded_neighbours_Å": {"Ta79": "N63 2.13, N90 2.15, N91 2.21, N94 2.26, N95 2.31", "N90": "Ta74 2.15, Ta75 2.15, Ta78 2.15, Ta79 2.15, Ta47 2.69"}, "bader_charges_e": {"Ta79": 1.81, "N90": -1.67}, "moments_muB": {"cell": 0.01, "Ta79": -0.03, "N90": 0.0}, "work_function_eV": 3.34, "d_band_centres_from_the_fermi_level_eV": {"Ta79": -0.0}, "dipole_e_Å": 0.37}, "the free molecule": {"bonded_neighbours_Å": {"Hf97": "O112 1.92, O123 1.92, O134 1.92, O101 1.92", "O112": "C110 1.40, Hf97 1.92"}, "bader_charges_e": {"Hf97": 2.64, "O112": -1.27}, "homo_lumo_gap_eV": {"r²SCAN+rVV10": 5.94}}, "the bound molecule": {"bonded_neighbours_Å": {"Ta79": "O112 2.11, N90 2.15, N95 2.19, N91 2.19, N63 2.25, N94 2.32", "N90": "Ta79 2.15, Ta47 2.16, Ta74 2.21, Ta78 2.22, Ta75 2.27, Hf97 2.18", "Hf97": "O123 1.93, O134 2.11, O101 2.14, O112 2.22, N90 2.18", "O112": "C110 1.43, Ta79 2.11, Hf97 2.22"}, "bader_charges_e": {"Ta79": 2.12, "N90": -1.88, "Hf97": 2.26, "O112": -1.25, "sum over the atoms from the gas": -0.58}, "moments_muB": {"cell": 0.66, "Ta79": 0.0, "N90": 0.0, "Hf97": 0.0, "O112": 0.0}, "work_function_eV": 2.6, "dipole_e_Å": 0.87}}, "vibrations": {"method": "r²SCAN+rVV10, harmonic, with imaginary wavenumbers written as negative", "moving_atoms": "C12H28HfNO4", "zero_point_energy_less_the_reactants_eV": 0.05, "wavenumbers_per_cm": [3112, 3111, 3105, 3104, 3102, 3099, 3095, 3092, 3091, 3091, 3090, 3084, 3073, 3067, 3059, 3056, 3019, 3016, 3015, 3007, 3000, 2995, 2993, 2981, 2980, 2950, 2925, 2893, 1502, 1498, 1493, 1489, 1482, 1480, 1479, 1476, 1470, 1469, 1467, 1466, 1461, 1453, 1451, 1443, 1394, 1390, 1387, 1386, 1377, 1376, 1374, 1367, 1364, 1361, 1358, 1355, 1352, 1351, 1347, 1336, 1183, 1182, 1178, 1173, 1163, 1149, 1146, 1140, 1135, 1129, 1122, 1118, 1030, 959, 952, 945, 932, 930, 929, 925, 916, 912, 910, 901, 857, 840, 837, 831, 621, 559, 556, 548, 540, 527, 501, 477, 462, 445, 442, 414, 410, 408, 402, 379, 356, 302, 291, 280, 275, 270, 254, 235, 231, 228, 224, 214, 211, 204, 188, 178, 172, 154, 144, 143, 127, 122, 117, 109, 96, 91, 77, 70, 69, 55, 50, 42, 28, 25]}, "positions_Å": "Ta47 12.24 9.31 8.39; N63 13.92 10.66 8.07; Ta74 10.89 7.88 10.39; Ta75 10.86 10.82 10.34; Ta78 13.99 7.65 10.30; Ta79 13.94 10.96 10.31; N90 12.55 9.32 10.53; N91 12.36 12.47 10.47; N94 15.57 9.31 10.32; N95 15.52 12.47 10.39; Hf97 12.29 9.19 12.69; C98 14.13 5.59 13.44; C99 14.50 7.06 13.51; C100 16.00 7.29 13.55; O101 13.90 7.80 12.43; H102 14.42 5.08 14.36; H103 14.67 5.10 12.62; H104 13.05 5.47 13.29; H105 14.06 7.47 14.43; H106 16.50 6.75 12.74; H107 16.42 6.92 14.49; H108 16.24 8.36 13.47; C109 14.51 12.84 13.50; C110 14.71 11.34 13.37; C111 14.51 10.65 14.71; O112 13.82 10.78 12.40; H113 13.46 13.07 13.70; H114 14.82 13.35 12.59; H115 15.12 13.24 14.31; H116 15.74 11.14 13.03; H117 14.64 9.57 14.63; H118 13.51 10.85 15.10; H119 15.23 11.02 15.44; C120 10.77 8.15 16.54; C121 11.27 7.46 15.29; C122 10.20 6.60 14.64; O123 11.74 8.43 14.37; H124 9.91 8.79 16.31; H125 11.55 8.78 16.97; H126 10.46 7.42 17.29; H127 12.12 6.82 15.56; H128 9.34 7.21 14.36; H129 10.59 6.14 13.72; H130 9.88 5.81 15.32; C131 10.69 11.85 14.62; C132 9.98 11.44 13.35; C133 8.79 10.54 13.63; O134 10.91 10.77 12.48; H135 11.53 12.50 14.40; H136 11.05 10.96 15.16; H137 10.00 12.38 15.28; H138 9.64 12.34 12.82; H139 8.31 10.21 12.71; H140 8.05 11.07 14.24; H141 9.11 9.64 14.16"}, "notes_on_the_binding": ["In optB88-vdW the atoms' moments differ much from r²SCAN+rVV10's in the surface alone and the bound molecule.", "In rev-vdW-DF2 the atoms' moments differ much from r²SCAN+rVV10's in the surface alone and the bound molecule.", "In RPBE the atoms' moments differ much from r²SCAN+rVV10's in the surface alone and the bound molecule."], "reactions": [{"sort": "scission of one of its C–H bonds on the face's metal atoms", "equation": "Hf(OiPr)₄ → C₁₂H₂₇HfO₄* + H*, by C–H scission, on the face's metal atoms", "reacting_bonds": {"where_the_path's_search_began": "at a C bonded to one C and three H, over one Ta atom", "bonds_to_break": ["C120–H126"], "pairs_that_the_search_drew_together": ["H126–Ta75", "C120–Ta75"]}, "outcome": "One saddle was found on the path.", "doubts": ["Some of these results are doubtful; see the notes after them."], "values": [{"quantity": "barrier, from the bound molecule to the highest saddle", "eV": {"r²SCAN+rVV10": 1.31, "optB88-vdW": 1.22, "rev-vdW-DF2": 1.12, "RPBE": 1.37}, "agreement": "The slab's 3 methods with dispersion span 0.19 eV, or 15% of r²SCAN+rVV10's value."}, {"quantity": "energy of the highest saddle, from the reactants apart", "eV": {"r²SCAN+rVV10": -3.6, "optB88-vdW": -3.28, "rev-vdW-DF2": -2.96, "RPBE": 0.8}, "agreement": "The slab's 3 methods with dispersion agree on the sign, and span 0.64 eV, or 18% of r²SCAN+rVV10's value. RPBE, without dispersion, has the opposite sign to r²SCAN+rVV10."}, {"quantity": "reaction energy with all the products on the surface, from the reactants apart", "eV": {"r²SCAN+rVV10": -5.44, "optB88-vdW": -5.03, "rev-vdW-DF2": -4.61, "RPBE": -0.92}, "agreement": "The slab's 3 methods with dispersion agree on the sign, and span 0.83 eV, or 15% of r²SCAN+rVV10's value. RPBE, without dispersion, has the same sign as r²SCAN+rVV10."}], "notes": ["In optB88-vdW the atoms' moments differ much from r²SCAN+rVV10's in the surface before the step, the path's start, the saddle and the path's end.", "In rev-vdW-DF2 the atoms' moments differ much from r²SCAN+rVV10's in the surface before the step, the path's start, the saddle and the path's end.", "In RPBE the atoms' moments differ much from r²SCAN+rVV10's in the surface before the step, the path's start, the saddle and the path's end."], "states": [{"state": "the path's start", "is": "a minimum", "energy_eV": -4.81, "lengths_Å": {"C120–H126": 1.1, "H126–Ta75": 2.42, "C120–Ta75": 3.18}, "bonded_neighbours_Å": {"Ta75": "N59 2.11, N90 2.17, N91 2.19, N86 2.25, N87 2.32", "C120": "H124 1.09, H125 1.09, H126 1.10, C121 1.52", "H126": "C120 1.10"}, "bader_charges_e": {"Ta75": 1.84, "C120": 0.01, "H126": -0.06, "sum over the atoms from the gas": -0.57}, "moments_muB": {"cell": -0.09, "Ta75": -0.01, "C120": 0.0, "H126": 0.0}, "work_function_eV": 2.55, "dipole_e_Å": 0.96, "other_bonds_since_the_reactants": "Ta73–O134, Ta74–O123, Ta77–O112 and N89–Hf97 formed"}, {"state": "the saddle", "is": "a saddle", "energy_eV": -3.6, "lengths_Å": {"C120–H126": 1.56, "H126–Ta75": 1.8, "C120–Ta75": 2.4}, "imaginary_wavenumber_per_cm": 994, "bonded_neighbours_Å": {"Ta75": "H126 1.80, N86 2.24, N90 2.27, N91 2.28, N87 2.30, N59 2.34, C120 2.40", "C120": "H125 1.10, H124 1.10, C121 1.52, Ta75 2.40", "H126": "Ta75 1.80"}, "bader_charges_e": {"Ta75": 1.86, "C120": -0.25, "H126": -0.17, "sum over the atoms from the gas": -0.96}, "moments_muB": {"cell": 0.09, "Ta75": 0.0, "C120": 0.0, "H126": 0.0}, "work_function_eV": 2.7, "dipole_e_Å": 0.84, "other_bonds_since_the_reactants": "Ta73–O134, Ta74–O123, Ta77–O112 and N89–Hf97 formed"}, {"state": "the path's end", "is": "a minimum", "energy_eV": -5.44, "lengths_Å": {"C120–H126": 3.27, "H126–Ta75": 3.64, "C120–Ta75": 2.24}, "bonded_neighbours_Å": {"Ta75": "N90 2.16, N86 2.21, N91 2.22, N87 2.33, N59 2.39, C120 2.24", "C120": "H125 1.10, H124 1.10, C121 1.53, Ta75 2.24", "H126": "Ta71 1.78"}, "bader_charges_e": {"Ta75": 2.01, "C120": -0.37, "H126": -0.47, "sum over the atoms from the gas": -1.44}, "moments_muB": {"cell": 1.03, "Ta75": 0.0, "C120": 0.0, "H126": 0.0}, "work_function_eV": 2.89, "dipole_e_Å": 0.66, "other_bonds_since_the_reactants": "Ta71–H126, Ta73–O134, Ta74–O123, Ta77–O112 and N89–Hf97 formed"}], "vibrations_at_its_top": {"method": "r²SCAN+rVV10, harmonic, with imaginary wavenumbers written as negative", "moving_atoms": "C12H28HfNO4Ta", "zero_point_energy_less_the_reactants_eV": -0.11, "wavenumbers_per_cm": [3109, 3109, 3106, 3100, 3099, 3095, 3093, 3093, 3089, 3089, 3087, 3085, 3085, 3056, 3032, 3021, 3015, 3014, 3013, 3008, 3006, 2972, 2969, 2943, 2937, 2918, 2898, 1726, 1501, 1497, 1495, 1481, 1481, 1480, 1478, 1474, 1471, 1468, 1464, 1459, 1454, 1437, 1413, 1393, 1391, 1388, 1376, 1374, 1371, 1370, 1368, 1360, 1359, 1352, 1348, 1339, 1337, 1332, 1188, 1181, 1180, 1175, 1159, 1155, 1151, 1148, 1141, 1125, 1123, 1116, 1030, 1017, 969, 951, 945, 934, 932, 930, 926, 919, 909, 901, 861, 845, 838, 834, 818, 749, 615, 592, 564, 548, 539, 505, 486, 467, 460, 458, 443, 429, 417, 412, 404, 401, 359, 343, 314, 285, 276, 266, 256, 241, 236, 228, 222, 217, 207, 206, 197, 185, 183, 175, 166, 144, 143, 138, 126, 121, 116, 112, 108, 95, 80, 76, 61, 59, 39, 38, 25, 5, -991]}, "positions_Å": {"the saddle": "N59 10.92 11.04 8.12; Ta73 10.91 4.54 10.34; Ta74 10.85 7.93 10.29; Ta75 10.77 10.76 10.44; Ta77 13.92 4.62 10.31; N86 9.16 9.21 10.29; N87 9.29 12.52 10.35; N89 12.33 6.24 10.48; N90 12.54 9.34 10.43; N91 12.37 12.39 10.56; Hf97 12.54 6.40 12.65; C98 13.35 7.93 16.56; C99 13.71 8.21 15.11; C100 15.21 8.30 14.89; O101 13.16 7.20 14.29; H102 13.72 8.72 17.21; H103 13.79 6.98 16.88; H104 12.26 7.86 16.68; H105 13.26 9.17 14.81; H106 15.70 7.39 15.23; H107 15.63 9.14 15.45; H108 15.42 8.44 13.83; C109 15.99 4.44 13.60; C110 14.59 3.91 13.33; C111 13.79 3.74 14.61; O112 13.90 4.80 12.44; H113 16.59 4.46 12.69; H114 16.52 3.79 14.31; H115 15.95 5.45 13.99; H116 14.66 2.94 12.83; H117 12.79 3.37 14.37; H118 13.69 4.70 15.13; H119 14.28 3.03 15.27; C120 11.05 10.26 12.77; C121 10.59 8.90 13.30; C122 9.10 8.83 13.58; O123 10.97 7.83 12.40; H124 12.15 10.25 12.67; H125 10.80 11.02 13.51; H126 9.80 10.73 11.95; H127 11.13 8.70 14.24; H128 8.52 9.04 12.68; H129 8.82 7.85 13.95; H130 8.83 9.58 14.34; C131 10.22 5.35 14.68; C132 9.93 4.62 13.38; C133 9.73 3.13 13.63; O134 11.00 4.83 12.44; H135 10.38 6.41 14.52; H136 11.10 4.93 15.17; H137 9.37 5.24 15.36; H138 9.02 5.04 12.93; H139 9.53 2.60 12.70; H140 8.88 2.98 14.30; H141 10.62 2.70 14.10", "the path's end": "N59 10.89 11.02 8.08; Ta71 7.68 10.95 10.39; Ta73 10.91 4.53 10.34; Ta74 10.87 7.91 10.30; Ta75 10.91 10.72 10.45; Ta77 13.94 4.63 10.30; N86 9.22 9.31 10.33; N87 9.32 12.43 10.37; N89 12.34 6.23 10.47; N90 12.55 9.32 10.56; N91 12.36 12.40 10.60; Hf97 12.52 6.42 12.65; C98 13.18 8.01 16.54; C99 13.67 8.23 15.12; C100 15.18 8.26 15.02; O101 13.15 7.20 14.29; H102 13.53 8.81 17.19; H103 13.55 7.06 16.92; H104 12.09 7.99 16.57; H105 13.28 9.19 14.74; H106 15.61 7.34 15.44; H107 15.58 9.11 15.58; H108 15.49 8.34 13.98; C109 16.00 4.56 13.60; C110 14.63 3.98 13.33; C111 13.83 3.78 14.60; O112 13.91 4.83 12.43; H113 16.61 4.62 12.69; H114 16.55 3.95 14.31; H115 15.91 5.58 13.99; H116 14.75 3.01 12.83; H117 12.85 3.37 14.37; H118 13.71 4.74 15.12; H119 14.35 3.09 15.27; C120 10.88 10.35 12.66; C121 10.55 8.97 13.25; C122 9.08 8.77 13.57; O123 10.98 7.86 12.39; H124 11.87 10.66 13.00; H125 10.16 11.07 13.09; H126 7.72 11.07 12.17; H127 11.13 8.82 14.17; H128 8.46 9.00 12.70; H129 8.89 7.75 13.90; H130 8.78 9.47 14.36; C131 10.26 5.31 14.69; C132 9.97 4.57 13.39; C133 9.84 3.08 13.64; O134 11.01 4.84 12.44; H135 10.38 6.38 14.53; H136 11.16 4.92 15.16; H137 9.43 5.17 15.39; H138 9.03 4.95 12.97; H139 9.60 2.55 12.71; H140 9.04 2.88 14.35; H141 10.77 2.67 14.04"}, "notes_on_the_results": {"doubts": ["The single point of the surface before the step has a force of 0.10 eV/Å, where the run that made its structure had 0.03. That run had no spin, and the single point has moments.", "The single point of the path's start has a force of 0.18 eV/Å, where the run that made its structure had 0.03. That run had no spin, and the single point has moments.", "The single point of the saddle has a force of 0.20 eV/Å, where the run that made its structure had 0.03. That run had no spin, and the single point has moments.", "The single point of the path's end has a force of 0.24 eV/Å, where the run that made its structure had 0.01. That run had no spin, and the single point has moments."]}}, {"sort": "scission of one of its C–H bonds at the face's N", "equation": "Hf(OiPr)₄ → C₁₂H₂₇HfO₄* + H*, by C–H scission, with the H going to the face's N", "reacting_bonds": {"where_the_path's_search_began": "at a C bonded to one C and three H, with the molecule's H brought to an N atom bonded to five Ta, and its C to a Ta atom bonded to five N", "bonds_to_form": ["H114–N95"], "bonds_to_break": ["C109–H114"], "pairs_that_the_search_drew_together": ["C109–Ta80"]}, "outcome": "One saddle was found on the path.", "doubts": ["Some of these results are doubtful; see the notes after them."], "values": [{"quantity": "barrier, from the bound molecule to the highest saddle", "eV": {"r²SCAN+rVV10": 1.38, "optB88-vdW": 1.43, "rev-vdW-DF2": 1.34, "RPBE": 1.48}, "agreement": "The slab's 3 methods with dispersion span 0.09 eV, or 7% of r²SCAN+rVV10's value."}, {"quantity": "energy of the highest saddle, from the reactants apart", "eV": {"r²SCAN+rVV10": -3.53, "optB88-vdW": -3.07, "rev-vdW-DF2": -2.74, "RPBE": 0.91}, "agreement": "The slab's 3 methods with dispersion agree on the sign, and span 0.79 eV, or 22% of r²SCAN+rVV10's value. RPBE, without dispersion, has the opposite sign to r²SCAN+rVV10."}, {"quantity": "reaction energy with all the products on the surface, from the reactants apart", "eV": {"r²SCAN+rVV10": -4.01, "optB88-vdW": -3.58, "rev-vdW-DF2": -3.23, "RPBE": 0.49}, "agreement": "The slab's 3 methods with dispersion agree on the sign, and span 0.78 eV, or 19% of r²SCAN+rVV10's value. RPBE, without dispersion, has the opposite sign to r²SCAN+rVV10."}], "notes": ["In optB88-vdW the atoms' moments differ much from r²SCAN+rVV10's in the surface before the step, the path's start, the saddle and the path's end.", "In rev-vdW-DF2 the atoms' moments differ much from r²SCAN+rVV10's in the surface before the step, the path's start, the saddle and the path's end.", "In RPBE the atoms' moments differ much from r²SCAN+rVV10's in the surface before the step, the path's start, the saddle and the path's end."], "states": [{"state": "the saddle", "is": "a saddle", "energy_eV": -3.53, "lengths_Å": {"H114–N95": 1.21, "C109–H114": 1.52, "C109–Ta80": 2.51}, "angles_deg": {"C109–H114–N95": 172}, "imaginary_wavenumber_per_cm": 1014, "bonded_neighbours_Å": {"Ta80": "H114 2.06, N92 2.19, N91 2.20, N64 2.23, N96 2.27, N95 2.39, C109 2.51", "N95": "H114 1.21, Ta36 2.25, Ta67 2.27, Ta68 2.29, Ta79 2.31, Ta80 2.39", "C109": "H115 1.10, H113 1.10, C110 1.54, Ta80 2.51", "H114": "N95 1.21, Ta80 2.06"}, "bader_charges_e": {"Ta80": 1.84, "N95": -1.74, "C109": -0.4, "H114": 0.36, "sum over the atoms from the gas": -0.6}, "moments_muB": {"cell": 0.61, "Ta80": 0.01, "N95": 0.0, "C109": 0.0, "H114": 0.0}, "work_function_eV": 2.69, "dipole_e_Å": 0.8, "other_bonds_since_the_reactants": "Ta75–O134, Ta78–O101, Ta79–O112 and N90–Hf97 formed"}, {"state": "the path's end", "is": "a minimum", "energy_eV": -4.01, "lengths_Å": {"H114–N95": 1.03, "C109–H114": 2.49, "C109–Ta80": 2.27}, "bonded_neighbours_Å": {"Ta80": "N91 2.15, N92 2.16, N95 2.29, N64 2.35, N96 2.37, C109 2.27", "N95": "H114 1.03, Ta79 2.27, Ta80 2.29, Ta36 2.36, Ta67 2.42, Ta68 2.44", "C109": "H113 1.10, H115 1.10, C110 1.54, Ta80 2.27", "H114": "N95 1.03"}, "bader_charges_e": {"Ta80": 1.98, "N95": -1.66, "C109": -0.37, "H114": 0.36, "sum over the atoms from the gas": -0.65}, "moments_muB": {"cell": 0.52, "Ta80": 0.0, "N95": 0.01, "C109": 0.0, "H114": 0.0}, "work_function_eV": 2.65, "dipole_e_Å": 0.89, "other_bonds_since_the_reactants": "Ta75–O134, Ta78–O101, Ta79–O112 and N90–Hf97 formed"}], "notes_on_the_results": {"doubts": ["The single point of the surface before the step has a force of 0.10 eV/Å, where the run that made its structure had 0.03. That run had no spin, and the single point has moments.", "The single point of the saddle has a force of 0.12 eV/Å, where the run that made its structure had 0.03. That run had no spin, and the single point has moments.", "The single point of the path's end has a force of 0.23 eV/Å, where the run that made its structure had 0.02. That run had no spin, and the single point has moments."]}}, {"sort": "scission of its Hf–OiPr bond", "equation": "Hf(OiPr)₄ → Hf(OiPr)₃* + OiPr*", "reacting_bonds": {"where_the_path's_search_began": "with only the ligand brought to a Ta atom bonded to five N", "bonds_to_break": ["Hf97–O101"], "pairs_that_the_search_drew_together": ["O101–Ta65"]}, "outcome": "One saddle was found on the path.", "doubts": ["Some of these results are doubtful; see the notes after them."], "values": [{"quantity": "barrier, from the bound molecule to the highest saddle", "eV": {"r²SCAN+rVV10": 1.85, "optB88-vdW": 1.8, "rev-vdW-DF2": 1.83, "RPBE": 1.35}, "agreement": "The slab's 3 methods with dispersion span 0.05 eV, or 3% of r²SCAN+rVV10's value."}, {"quantity": "energy of the highest saddle, from the reactants apart", "eV": {"r²SCAN+rVV10": -3.06, "optB88-vdW": -2.7, "rev-vdW-DF2": -2.25, "RPBE": 0.78}, "agreement": "The slab's 3 methods with dispersion agree on the sign, and span 0.81 eV, or 26% of r²SCAN+rVV10's value. RPBE, without dispersion, has the opposite sign to r²SCAN+rVV10."}, {"quantity": "reaction energy with all the products on the surface, from the reactants apart", "eV": {"r²SCAN+rVV10": -4.11, "optB88-vdW": -3.64, "rev-vdW-DF2": -3.22, "RPBE": -0.33}, "agreement": "The slab's 3 methods with dispersion agree on the sign, and span 0.89 eV, or 22% of r²SCAN+rVV10's value. RPBE, without dispersion, has the same sign as r²SCAN+rVV10."}], "notes": ["In optB88-vdW the atoms' moments differ much from r²SCAN+rVV10's in the surface before the step, the path's start, the saddle and the path's end.", "In rev-vdW-DF2 the atoms' moments differ much from r²SCAN+rVV10's in the surface before the step, the path's start, the saddle and the path's end.", "In RPBE the atoms' moments differ much from r²SCAN+rVV10's in the surface before the step, the path's start, the saddle and the path's end."], "states": [{"state": "the saddle", "is": "a saddle", "energy_eV": -3.06, "lengths_Å": {"Hf97–O101": 3.32, "O101–Ta65": 2.26}, "imaginary_wavenumber_per_cm": 61, "bonded_neighbours_Å": {"Ta65": "N84 2.18, N49 2.26, N81 2.29, N93 2.41, N96 2.42, O101 2.26", "Hf97": "O112 1.95, O134 2.04, O123 2.04, N81 1.97", "O101": "C99 1.42, Ta65 2.26, Ta77 2.42"}, "bader_charges_e": {"Ta65": 1.77, "Hf97": 2.41, "O101": -1.21, "sum over the atoms from the gas": -0.4}, "moments_muB": {"cell": 0.23, "Ta65": 0.01, "Hf97": 0.0, "O101": 0.0}, "work_function_eV": 2.5, "dipole_e_Å": 1.0, "other_bonds_since_the_reactants": "Ta66–O123, Ta70–O134, Ta77–O101 and N81–Hf97 formed, and Ta38–N81, Ta66–N81 and Ta70–N81 parted"}, {"state": "the path's end", "is": "a minimum", "energy_eV": -4.11, "lengths_Å": {"Hf97–O101": 4.97, "O101–Ta65": 3.59}, "bonded_neighbours_Å": {"Ta65": "N81 2.00, N93 2.22, N49 2.26, N96 2.30, N84 2.30", "Hf97": "O112 1.96, O123 2.04, O134 2.05, N81 2.00", "O101": "C99 1.40, Ta77 1.95"}, "bader_charges_e": {"Ta65": 1.84, "Hf97": 2.33, "O101": -1.19, "sum over the atoms from the gas": -0.41}, "moments_muB": {"cell": 0.33, "Ta65": 0.0, "Hf97": 0.0, "O101": 0.0}, "work_function_eV": 2.79, "dipole_e_Å": 0.77, "other_bonds_since_the_reactants": "Ta66–O123, Ta70–O134, Ta77–O101 and N81–Hf97 formed, and Ta38–N81, Ta66–N81 and Ta70–N81 parted"}], "notes_on_the_results": {"doubts": ["The single point of the surface before the step has a force of 0.10 eV/Å, where the run that made its structure had 0.03. That run had no spin, and the single point has moments.", "The single point of the path's start has a force of 0.11 eV/Å, where the run that made its structure had 0.01. That run had no spin, and the single point has moments.", "The single point of the saddle has a force of 0.17 eV/Å, where the run that made its structure had 0.01. That run had no spin, and the single point has moments.", "The single point of the path's end has a force of 0.20 eV/Å, where the run that made its structure had 0.03. That run had no spin, and the single point has moments."]}}], "rates": {"about": "Rates are by transition-state theory, from each named method's energies on r²SCAN+rVV10's structures, with a value for each temperature. The spread is the range of the methods' logarithms. rev-vdW-DF2 and optB88-vdW are close kin, so their agreement shows little. Gases are ideal, with their translation, rigid rotation, symmetry number and spin. Calculated vibrations are r²SCAN+rVV10's harmonic ones, of the whole molecule and of the surface's light atoms that it engages. A small imaginary one counts as real, and any under 50 cm⁻¹ is raised to that. Estimated vibrations come from a rule of ours, which turns a gas's rigid motions into soft vibrations and is fitted to calculated ones, so their prefactors are only typical ones. On 919 calculated states, most of them outside that fit, it misses the free energy's thermal part by 12% on average (about 13-fold in a rate at 280 °C), and by far more with bulky ligands, so it's shifted to match a like calculated state where there is one. Every site is taken to cover 0.2 nm², to match the calculated one, to ignore its neighbours and to trap each molecule that strikes it while it's empty. Desorption follows from that by detailed balance. “At once” marks a constant over kT/h, about 10¹³ s⁻¹, where this theory fails and no spread is given. A reaction's rate is how fast an unreacted site is converted for good, if that were its only reaction. A product can fall back until its by-product leaves, or until a further step uses it up, which is assumed to take a second. Only the time that a site spends unreacted is counted, so a rate can exceed that step's. An H atom that splits off an arriving molecule on a metal is assumed not to return. The rate includes the wait for a molecule, so it can't exceed the collisions, and methods that all reach that limit may still differ on the barrier. Tunnelling, other conformers and a weakly bound molecule's free gliding are left out, so the spread isn't the whole error. These are single steps on an ideal face, and not rates of growth.", "celsius": [150, 250, 350, 450], "gas_pressure_Pa": 10, "log10_collisions_with_a_site_per_second": [4.1, 4.1, 4.0, 4.0], "the_whole_molecule": {"vibrations": "calculated", "entropy_of_adsorption_J_per_mol_K_at_250_C_and_1_bar": -294, "desorption": {"log10_prefactor_per_second_at_250_C": 23.2, "arrhenius_activation_energy_eV_at_250_C": {"r²SCAN+rVV10": 4.85, "rev-vdW-DF2": 4.01, "optB88-vdW": 4.43}, "log10_rate_constant_per_second": {"r²SCAN+rVV10": [-34.6, -23.5, -16.0, -10.6], "rev-vdW-DF2": [-24.6, -15.4, -9.3, -4.8], "optB88-vdW": [-29.7, -19.5, -12.7, -7.8], "spread": [10.0, 8.1, 6.7, 5.8]}}, "log10_share_of_sites_taken_if_it_did_not_react": {"r²SCAN+rVV10": [0.0, 0.0, 0.0, 0.0], "rev-vdW-DF2": [0.0, 0.0, 0.0, 0.0], "optB88-vdW": [0.0, 0.0, 0.0, 0.0], "spread": [0.0, 0.0, 0.0, 0.0]}}, "reactions": [{"equation": "Hf(OiPr)₄ → C₁₂H₂₇HfO₄* + H*, by C–H scission, on the face's metal atoms", "vibrations": "calculated", "over_its_transition_state_from_the_bound_molecule": {"log10_prefactor_per_second_at_250_C": 12.5, "arrhenius_activation_energy_eV_at_250_C": {"r²SCAN+rVV10": 1.17, "rev-vdW-DF2": 0.98, "optB88-vdW": 1.07}, "log10_rate_constant_per_second": {"r²SCAN+rVV10": [-1.3, 1.3, 3.1, 4.4], "rev-vdW-DF2": [0.9, 3.1, 4.6, 5.7], "optB88-vdW": [-0.2, 2.2, 3.9, 5.1], "spread": [2.2, 1.8, 1.5, 1.3]}}, "log10_reverse_rate_constant_per_second": {"r²SCAN+rVV10": [-8.4, -4.3, -1.4, 0.6], "rev-vdW-DF2": [-6.3, -2.5, 0.0, 1.9], "optB88-vdW": [-7.4, -3.4, -0.7, 1.2], "spread": [2.1, 1.8, 1.4, 1.3]}, "log10_chance_that_a_colliding_molecule_reacts_before_it_leaves": {"r²SCAN+rVV10": [0.0, 0.0, 0.0, 0.0], "rev-vdW-DF2": [0.0, 0.0, 0.0, 0.0], "optB88-vdW": [0.0, 0.0, 0.0, 0.0], "spread": [0.0, 0.0, 0.0, 0.0]}, "log10_rate_per_site_per_second_if_it_were_the_only_reaction": {"r²SCAN+rVV10": [-1.3, 1.3, 3.1, 3.9], "rev-vdW-DF2": [0.9, 3.1, 3.9, 4.0], "optB88-vdW": [-0.2, 2.2, 3.6, 3.9], "spread": [2.2, 1.8, 0.8, 0.1]}}, {"equation": "Hf(OiPr)₄ → C₁₂H₂₇HfO₄* + H*, by C–H scission, with the H going to the face's N", "note": "By r²SCAN+rVV10 at 150 °C its product mostly falls back, so its rate rests on the assumed further step, and would be higher if that is quicker.", "vibrations": "calculated and estimated", "over_its_transition_state_from_the_bound_molecule": {"log10_prefactor_per_second_at_250_C": 12.1, "log10_rate_constant_per_second": {"r²SCAN+rVV10": [-2.9, 0.0, 1.9, 3.3], "rev-vdW-DF2": [-2.4, 0.3, 2.2, 3.6], "optB88-vdW": [-3.6, -0.6, 1.5, 2.9], "spread": [1.2, 0.9, 0.7, 0.7]}}, "log10_rate_per_site_per_second_if_it_were_the_only_reaction": {"r²SCAN+rVV10": [-10.5, -8.6, -7.4, -6.5], "rev-vdW-DF2": [-9.8, -8.1, -6.9, -6.1], "optB88-vdW": [-10.7, -8.8, -7.5, -6.6], "spread": [0.9, 0.7, 0.6, 0.5]}}, {"equation": "Hf(OiPr)₄ → Hf(OiPr)₃* + OiPr*", "note": "By r²SCAN+rVV10 at 150 °C its product mostly falls back, so its rate rests on the assumed further step, and would be higher if that is quicker.", "vibrations": "calculated and estimated", "over_its_transition_state_from_the_bound_molecule": {"log10_prefactor_per_second_at_250_C": 12.5, "log10_rate_constant_per_second": {"r²SCAN+rVV10": [-8.4, -4.4, -1.7, 0.3], "rev-vdW-DF2": [-8.2, -4.2, -1.5, 0.4], "optB88-vdW": [-7.8, -3.9, -1.3, 0.6], "spread": [0.6, 0.5, 0.4, 0.3]}}, "log10_rate_per_site_per_second_if_it_were_the_only_reaction": {"r²SCAN+rVV10": [-9.3, -7.6, -6.5, -5.7], "rev-vdW-DF2": [-10.0, -8.2, -7.0, -6.1], "optB88-vdW": [-10.0, -8.3, -7.1, -6.2], "spread": [0.7, 0.7, 0.6, 0.5]}}]}, "notes_on_the_results": {"doubts": ["The single point of the surface alone has a force of 0.10 eV/Å, where the run that made its structure had 0.03. That run had no spin, and the single point has moments."]}, "run_times": ["placing of the adsorbate's starts, by geometry alone: 15 s on 4 vCPUs (Intel Xeon).", "relaxations with a learned potential, and not DFT, 2 runs (141 atoms): 1 to 56 s each on one shared H100.", "anneals by molecular dynamics, and relaxations with a learned potential, and not DFT, 4 runs (141 atoms): 50 to 127 s each on one shared H100.", "search for poses with the learned potential PET-MAD-S 1.6.0 and D3 (141 atoms): 1,918 s on 16 vCPUs (AMD EPYC).", "r²SCAN+rVV10 relaxation, with the learned potential PET-MAD choosing the steps, 10 runs (96 to 141 atoms): 387 to 3,629 s each on 16 vCPUs (AMD EPYC, Intel Xeon).", "r²SCAN+rVV10 single point, with a search for lower electronic states, 13 runs (96 to 141 atoms): 3,287 to 14,085 s each on 32 vCPUs (AMD EPYC, Intel Xeon).", "r²SCAN+rVV10 relaxation of a molecule in the DFT code, with the learned potential PET-MAD choosing the steps (45 atoms): 133 s on 16 vCPUs (AMD EPYC).", "r²SCAN+rVV10 single point of a molecule in the DFT code, with a search for lower electronic states (45 atoms): 87 s on 16 vCPUs (AMD EPYC).", "search for the step's paths with the learned potential PET-MAD and D3(BJ), 3 runs (141 atoms): 4,132 to 7,382 s each on 32 vCPUs (AMD EPYC).", "r²SCAN+rVV10 search for saddles and their ends in the DFT code, with the learned potential PET-MAD choosing the steps, 3 runs (141 atoms): 6,656 to 9,771 s each on 32 vCPUs (AMD EPYC).", "rev-vdW-DF2 single point of a molecule in the DFT code, with a search for lower electronic states (45 atoms): 51 s on 16 vCPUs (AMD EPYC).", "optB88-vdW single point of a molecule in the DFT code, with a search for lower electronic states (45 atoms): 54 s on 16 vCPUs (AMD EPYC).", "RPBE single point of a molecule in the DFT code, with a search for lower electronic states (45 atoms): 47 s on 16 vCPUs (AMD EPYC).", "rev-vdW-DF2 single point, with a search for lower electronic states (96 atoms): 524 s on 32 vCPUs (Intel Xeon).", "optB88-vdW single point, with a search for lower electronic states (96 atoms): 1,499 s on 32 vCPUs (Intel Xeon).", "RPBE single point, with a search for lower electronic states (96 atoms): 717 s on 32 vCPUs (Intel Xeon).", "rev-vdW-DF2 single points on 3 structures in the DFT code, with a search for lower electronic states, 3 runs (141 atoms): 1,579 to 6,773 s each on 32 vCPUs (AMD EPYC, Intel Xeon).", "optB88-vdW single points on 3 structures in the DFT code, with a search for lower electronic states, 3 runs (141 atoms): 2,462 to 3,073 s each on 32 vCPUs (AMD EPYC, Intel Xeon).", "RPBE single points on 3 structures in the DFT code, with a search for lower electronic states, 3 runs (141 atoms): 4,644 to 5,265 s each on 32 vCPUs (AMD EPYC, Intel Xeon).", "r²SCAN+rVV10 single point, with a search for lower electronic states (141 atoms): 4,476 s on 60 vCPUs (AMD EPYC).", "r²SCAN+rVV10 force constants by finite differences in the DFT code, 70 runs (45 to 141 atoms): 641 to 10,641 s each on 16 vCPUs (AMD EPYC, Intel Xeon)."]}